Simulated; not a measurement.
{"formula": "In3AlAs4", "space_group": "P-43m", "property": "large polarons", "method": {"name": "r²SCAN+rVV10, by Fröhlich's model and Feynman's solution of it, from the band masses, the Born charges and the vibrations at Γ, with the response to a field in r²SCAN", "program": "dft", "known_error": "In our tests on six simple semiconductors and halides, the electrons' coupling lay within 20% of the value that follows from measurements in five (listed by Devreese, arXiv:cond-mat/0004497) and was half of it in CuCl (whose measured phonon we took from memory), and holes, edges of d or f bands and compounds of Pb, Bi or Po weren't tested."}, "notes": ["Spin–orbit coupling is left out. Where an edge is made of the levels of In or As, other than s levels, it can change that carrier's mass severalfold, and the other values change with the mass.", "Masses are in electron masses, at the polar phonons' energy from each band edge, and α is the Fröhlich coupling. The model leaves out short-range forces, which can trap a carrier whatever its α."], "caution": "Some of these results are doubtful; see the notes after them.", "values": {"electron_frohlich_coupling": 0.087, "electron_polaron_binding_meV": 2.7, "electron_polaron_mass_m_e": 0.055, "hole_frohlich_coupling": 0.29, "hole_polaron_binding_meV": 8.8, "hole_polaron_mass_m_e": 0.53, "mean_longitudinal_polar_phonon_meV": 30}, "structure": {"cell": {"a": 5.972}, "sites": [["In", "3c", 0, 0.5, 0.5], ["Al", "1a", 0, 0, 0], ["As", "4e", 0.2391, 0.2391, 0.2391]], "relaxed_in": "r²SCAN+rVV10", "starting_structure": "an ordered model of a disordered alloy, made by putting other elements into a structure from the Materials Project or the Crystallography Open Database and relaxing it with the learned potential PET-OMat"}, "ground_state": {"method": "r²SCAN+rVV10", "program": "dft", "energy_above_hull_meV_per_atom": 8, "magnetic_order": "none"}, "notes_on_the_results": {"notes": ["ε∞ is 10.96 and ε₀ is 13.6, and 1/ε∞ − 1/ε₀, as a mean over directions, is 0.0177. The longitudinal polar modes that screen most lie between 24 and 43 meV.", "Electrons, at Γ: the conductivity mass is 0.055, and α uses ⟨√m⟩² = 0.052. Summed over the polar modes, α is 0.09, and with a mean phonon of 30 meV the length √(ħ/2mω) is 48.9 Å. The polaron is bound by 2.7 meV, and its mass is 0.055.", "Holes, at Γ: the conductivity mass is 0.51, and α uses ⟨√m⟩² = 0.58, over 3 bands. Summed over the polar modes, α is 0.29, and with a mean phonon of 30 meV the length √(ħ/2mω) is 14.7 Å. The polaron is bound by 8.8 meV, and its mass is 0.53. By direction and band, the masses run from about 0.046 to 4.5 or more, so one mass stands for them only roughly.", "Each band within 0.12 eV of an edge is calculated out to 0.4 Å⁻¹ from it, and interpolated smoothly between the calculated directions. The conductivity mass is from the carriers' mean squared speed in those bands, by Boltzmann's weights. Their kT is set to two fifths of the phonons' energy, so that a parabolic band's current would be carried at that energy.", "For the coupling and the range of masses, a band is taken as a parabola in each direction, which understates α and the polaron's mass where it flattens further out. Where it doesn't reach the phonons' energy, the parabola is fitted where it comes nearest to that, and is rough. In the coupling, a split-off band counts by its Boltzmann factor at 300 K, or is left out if it's over 0.04 eV away and flat in some direction. A polaron's mass is the conductivity mass times the factor that Feynman's whole solution gives for the ellipsoid that best fits its band.", "With so narrow a calculated gap, ε∞ and a light band's mass can be far off, and the polarons' values with them.", "The remaining notes are on the crystal's structure and ground state.", "At its size, the gap in r²SCAN+rVV10 is typically 20 to 40% too narrow, by our tests, and can be under half the real one."]}, "run_times": {"this_property": ["r²SCAN+rVV10 finite-difference Γ-point phonons with their ground state (8 atoms, 256 k-points): 40 s on 16 vCPUs (AMD EPYC).", "r²SCAN DFPT permittivity and Born charges with their ground state (8 atoms, 256 k-points, 256-point k-mesh for the density and further k-points of its own for the field's response): 22 s on 16 vCPUs (AMD EPYC).", "r²SCAN+rVV10 single point with band energies, 2 runs (8 atoms, 108 k-points): 16 s (bands at 49 k-points) and 34 s (bands at 169 k-points) on 4 vCPUs.", "Together these used 20 vCPU-minutes."]}}